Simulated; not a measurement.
{"formula": "LiTlPb2I6", "space_group": "R3", "property": "orbital make-up of the electronic states", "method": {"name": "r²SCAN+rVV10, with Löwdin's projections of the states", "program": "our DFT code", "known_error": "In our tests on 61 crystals, our DFT code and VASP agreed within 0.05 eV on a centre and 1 point on a share nine times in ten, but another choice of orbitals often changes a share by 10 to 60% of itself, and typically moves a centre by 0.1 eV, or by 0.3 for an early metal's d and 0.7 for a metal's p."}, "notes": ["Our DFT code projects the states on free atoms' orbitals, made orthogonal by Löwdin's method, and our own script averages over energy, so counts and shares are approximate.", "A shell's centre is the mean energy of the middle 80% of its filled states, over all its element's atoms, and its marks are the means around their 10% and 90% points. Its count includes its share of the bonds, so a formally empty shell has one too.", "Energies are from the valence-band top, and states are counted down to −17 eV. A shell may have gaps between its marks, so its centre is a mean and needn't be a level. Weight in a distant band can pull a mark far out, and the centre too.", "The shares of the highest filled and the lowest empty state are means over any states that are degenerate with them. Those within 0.3 eV can differ, since a flatter band nearby can outweigh that state.", "The rest of the states lies in shells that aren't named, such as most elements' outer s, or in no orbital, as between the atoms. Most metals' empty p shells aren't projected on, so their neighbours' counts and shares take in part of that weight.", "These states are calculated without spin–orbit coupling, which would split I 5p, Pb 6p and Tl 6p.", "The remaining notes are on the crystal's structure and ground state.", "Without spin–orbit coupling, the gap in r²SCAN+rVV10 of a halide of Tl or Pb is typically about 10% too narrow.", "With spin–orbit coupling a gap in r²SCAN+rVV10 is usually too narrow, so it needn't be nearer the real one than the gap without."], "values": {"filled_shells": {"Tl 6s": {"electrons_per_atom": 2.0, "centre_eV": -3.91, "lower_mark_eV": -4.9, "upper_mark_eV": -0.3}, "Tl 6p": {"electrons_per_atom": 1.0, "centre_eV": null, "lower_mark_eV": null, "upper_mark_eV": -1.2}, "Pb 6s": {"electrons_per_atom": 2.0, "centre_eV": -7.16, "lower_mark_eV": -9.0, "upper_mark_eV": -1.9}, "Pb 6p": {"electrons_per_atom": 1.6, "centre_eV": null, "lower_mark_eV": null, "upper_mark_eV": -1.5}, "I 5p": {"electrons_per_atom": 5.3, "centre_eV": -1.61, "lower_mark_eV": -3.1, "upper_mark_eV": -0.6}}, "shares_within_0.3_eV_of_the_valence_band_top_percent": {"I 5p": 77, "Tl 6s": 17, "Pb 6s": 4, "Pb 6p": 1, "the rest": 1}, "shares_within_0.3_eV_of_the_conduction_band_bottom_percent": {"Pb 6p": 72, "I 5p": 11, "Tl 6p": 4, "the rest": 12}, "shares_of_the_highest_filled_state_percent": {"I 5p": 72, "Tl 6s": 18, "Pb 6s": 5, "Pb 6p": 3, "the rest": 2}, "shares_of_the_lowest_empty_state_percent": {"Pb 6p": 76, "I 5p": 10, "Tl 6p": 3, "the rest": 11}}, "structure": {"cell": {"a": 7.973, "c": 22.184}, "sites": [["Li", "3a", 0, 0, 0], ["Tl", "3a", 0, 0, 0.4895], ["Pb", "3a", 0, 0, 0.184], ["Pb", "3a", 0, 0, 0.6729], ["I", "9b", 0.0188, 0.3494, 0.5906], ["I", "9b", 0.0458, 0.6893, 0.7492]], "relaxed_in": "r²SCAN+rVV10", "starting_structure": "a calculated one from the Alexandria database"}, "ground_state": {"method": "r²SCAN+rVV10", "program": "our DFT code", "energy_above_hull_meV_per_atom": 49, "magnetic_order": "none"}, "notes_on_the_results": {"notes": ["Part of Tl 6p lies far down, among the s bands, which pull its lower mark down to −12.0 eV, and can pull its centre too, which comes out at −3.67 eV, so neither is given as a value.", "Part of Pb 6p lies far down, among the s bands, which pull its lower mark down to −11.4 eV, and can pull its centre too, which comes out at −3.41 eV, so neither is given as a value."]}, "run_times": {"this_property": ["Our DFT code, r²SCAN+rVV10 single point with density of states (10 atoms, 4×4×4 k-mesh, 9×9×9 k-mesh for the density of states): 86 s on 16 vCPUs (Intel Xeon)."]}}